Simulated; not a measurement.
{"formula": "MgW2Ir3", "space_group": "P4/mmm", "property": "optical response and colour of a metal", "method": {"name": "r²SCAN", "program": "dft", "known_error": "In our tests on 21 metals, its reflectance near 633 nm missed the measured one by 4 percentage points in the median, but by 19 to 28 in copper, TiN and AuAl₂, and in an earlier test by 38 in VN."}, "notes": ["The spectrum is that of independent particles, without local fields or spin–orbit coupling. The free electrons' damping isn't calculated, but taken as 0.1 eV. The transitions between bands are smeared by 0.1 eV, and their lifetimes, which would smooth peaks and dips, are left out.", "A reflectance is a flat surface's at normal incidence, and the colour is that of its mirror reflection in daylight. They and ε are means over polarisations. The film is free-standing and has that mean ε, and the sunlight is AM1.5G. The sphere is far smaller than the wavelength, and a value for a range is a mean over photon energy. The dip is the lowest clear local minimum from 390 to 750 nm, and its place is only rough.", "The lowest plasmon is taken as the first energy at which ε₁ rises through zero with an ε₂ under 2, or under 5 if that zero is sharp. The strongest peak of energy loss can lie far higher. Over 8 eV ε₁ often grazes zero, so the plasmon can be many eV wide, and another zero could have counted. Its energy hasn't been tested against measurement."], "structure": {"cell": {"a": 2.824, "c": 11.242}, "sites": [["Mg", "1a", 0, 0, 0], ["W", "2g", 0, 0, 0.3279], ["Ir", "1d", 0.5, 0.5, 0.5], ["Ir", "2h", 0.5, 0.5, 0.1695]], "relaxed_in": "r²SCAN", "starting_structure": "a calculated one from the Alexandria database"}, "values": {"unscreened_plasma_energy_of_free_electrons_eV": 6.45, "least_unscreened_plasma_energy_over_polarisations_eV": 5.79, "polarisation_of_plasmon_and_onset": "across c", "lowest_plasmon_eV": 15.37, "interband_onset_eV": null, "reflectance_percent": {"450 nm": 59, "550 nm": 59, "633 nm": 56, "650 nm": 56}, "permittivity_at_633_nm": {"ε1": 6.7, "ε2": 27}, "dip_in_reflectance": {"wavelength_nm": 660, "reflectance_percent": 56}, "interband_ε2": {"0.5 eV": 29, "0.75 eV": 23, "1 eV": 20, "1.25 eV": 25, "1.5 eV": 27, "2 eV": 27, "3 eV": 21, "5 eV": 13}, "colour_CIELAB": {"L*": 81, "a*": -3, "b*": 0, "C*": 3}, "sunlight_absorbed_by_an_opaque_piece_percent": 38, "daylight_through_a_10_nm_film_percent": 14, "width_of_hyperbolic_range_eV": 0.0, "absorption_of_a_small_sphere_in_water_um2_per_um3": {"400 to 700 nm": 9.8, "700 to 1350 nm": 4.9}, "mean_interband_ε2_from_800_to_2500_nm": 24}, "ground_state": {"method": "r²SCAN", "program": "dft", "energy_above_hull_meV_per_atom": 18, "magnetic_order": "none"}, "notes_on_the_results": {"notes": ["The free electrons' plasma energy is 6.45 eV (6.8 across c and 5.8 along c). The plasmon is given for light polarised across c, where the crystal conducts best. That polarisation's ε₁ first rises through zero at 1.33 eV, but with an ε₂ of 26 that is too damped to count as a plasmon. The lowest zero that is sharp, or has little loss, is the plasmon at 15.37 eV.", "Up to 8 eV, the mean ε₂ of the transitions between bands has a local peak of 32 at 2.3 eV. For light polarised across c, the ε₂ of the transitions between bands is already over 1 at 0.3 eV, the lowest energy that is looked at, so no onset is given. A clear window, in which it stays under 1 just above the plasmon, is looked for only where the plasmon lies under 5 eV.", "At 633 nm, by axis, ε is 10 + 26i across c and −0.99 + 30i along c. Depending on the polarisation, it reflects 54% across c and 60% along c, a contrast of 7 points by the unrounded values.", "The absorption of a small sphere of it in water has no strong, clear peak between 0.5 and 5 eV, but rises to 42 μm² per μm³ by 5 eV. The sphere's plasmon needs ε₁ near −3.5 and a small ε₂.", "From 3.78 eV to 5.14 eV, ε₁ is negative for one polarisation and positive for another, and that is the widest of several such stretches. But to count as hyperbolic it has to be larger in size than ε₂ in both, and no such range is 0.05 eV wide. Within that stretch it comes nearest at 4.04 eV, where ε is −6.2 + 17i across c and 2.7 + 12i along c."]}, "run_times": {"this_property": ["r²SCAN single point with independent-particle optics (6 atoms, 676 k-points, 338-point k-mesh for the optics, 99 bands, k·p interpolation between the k-points): 53 s on 4 vCPUs (AMD EPYC)."]}}